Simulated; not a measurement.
{"formula": "GaV2Te4", "space_group": "C2/m", "property": "magnetic ordering temperature, exchange couplings and magnons", "method": {"name": "r²SCAN linear response, with a classical Monte Carlo", "program": "The DFT code and UppASD 6.0.2"}, "notes": ["These values belong to the calculated collinear order, which may well not be the real one, and another order would have others.", "The spins are turned slightly, with all the electrons free to relax, and the energy is mapped on E = −Σ J e·e over pairs of unit vectors, so a positive J favours parallel spins.", "The Curie–Weiss temperature is much rougher than an ordering temperature, and can have the wrong sign where couplings compete.", "A coupling's neighbours are the number of such pairs that an atom of its first site has, on average.", "The values leave out spin–orbit coupling.", "The remaining notes are on the crystal's structure and ground state.", "r²SCAN+rVV10 can give a metal moments that are too large, or that the real one lacks, and can choose the wrong order."], "caution": "Some of these results are doubtful; see the notes after them.", "values": {"neel_temperature_K": 282, "mean_field_temperature_K": 635, "curie_weiss_temperature_K": 578, "model_keeps_the_order": true, "magnon_bandwidth_meV": 303, "fastest_magnon_speed_km_per_s": 12, "slowest_magnon_speed_km_per_s": 5.4, "mean_spins_with_what_they_induce_μB": {"V": 2.07}, "chief_couplings": [{"pair": "V–V", "distance_Å": 3.35, "neighbours": 2, "spins": "parallel", "J_meV": 70.0}, {"pair": "V–V", "distance_Å": 3.9, "neighbours": 2, "spins": "parallel", "J_meV": 0.9}, {"pair": "V–V", "distance_Å": 4.42, "neighbours": 2, "spins": "parallel", "J_meV": 7.8}, {"pair": "V–V", "distance_Å": 7.31, "neighbours": 1, "spins": "opposed", "J_meV": -4.9}]}, "structure": {"cell": {"a": 14.841, "b": 3.9, "c": 6.665, "beta": 111.38}, "sites": [["Ga", "2a", 0, 0, 0], ["V", "4i", 0.2604, 0, 0.3052], ["Te", "4i", 0.1192, 0, 0.4679], ["Te", "4i", 0.3499, 0, 0.9981]], "relaxed_in": "r²SCAN+rVV10", "starting_structure": "a calculated one from the Alexandria database"}, "ground_state": {"method": "r²SCAN+rVV10", "program": "dft", "energy_above_hull_meV_per_atom": 105, "magnetic_order": "antiferromagnetic"}, "notes_on_the_results": {"notes": ["In this calculation it is a metal.", "All of one atom's couplings add up to: V +164 meV. In such a sum each counts as positive where it favours this order. The model fades them out between 12 and 24 Å, and each sum is of the faded ones, though the chief couplings are given whole. In the model, parallel spins lie 7.4 meV per spin above this order, with the structure held.", "In the model this order is stable against every small turn, so no spiral, canting or other order lies lower.", "The magnons are from linear spin-wave theory without anisotropy. The higher magnons would be broadened by the electrons' spin flips.", "The response is on a k-mesh of 256 points, with a smearing of 0.1 eV.", "A metal's distant couplings converge slowly. In our test on 142 metals of up to 16 atoms, by the force theorem, a k-mesh 1.5 times as fine, with the couplings faded out by 36 Å, changed the mean-field temperature by a median 1%. It changed those stiffnesses and magnon speeds that we would give as values by a median 3%, and one in ten by over 14%, and it reversed the order's stability against small turns in 9 of the metals."]}, "run_times": {"this_property": ["r²SCAN single point (14 atoms, 40 k-points, spin-polarised, light settings): 24 s on 4 vCPUs (Intel Xeon).", "r²SCAN single point with exchange couplings (14 atoms, 256 k-points, spin-polarised): 8.3 min on 16 vCPUs (Intel Xeon).", "UppASD, classical Heisenberg Monte Carlo temperature scan with the model's ground state and spin waves (4 spins and 1,284 couplings per cell, supercells of some thousands of spins): 7.5 min on 2 vCPUs (AMD EPYC).", "Together these used 2.5 vCPU-hours."]}}